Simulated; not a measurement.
{"formula": "BaMoO4", "space_group": "I4_1/a", "property": "the phonon spectrum, its stability, and the vibrational entropy and zero-point energy", "method": {"name": "harmonic phonons, starting from the crystal as relaxed in r²SCAN", "program": "dft", "settings": {"functional": "PBEsol"}, "run_in": "PBEsol", "as_run": ["The crystal was first relaxed again in that method, from 16.76 to 16.36 Å³ per atom.", "The LO–TO splitting is from Born charges and ε∞ found by perturbation theory with PBEsol."], "by_quantity": ["standard entropy: PBEsol, harmonic, at 298 K, on the crystal relaxed again in that", "heat capacity: PBEsol, harmonic, at constant volume, at 298 K, on the crystal relaxed again in that", "highest phonon at Γ without LO–TO splitting: PBEsol, harmonic, on the crystal relaxed again in that"], "in_general": "Force constants come from frozen waves, after relaxing the crystal again if the functional is another, and the LO–TO splitting from Born charges. Anharmonicity is left out, so a structure that heat keeps stable can have imaginary modes. Soft modes depend strongly on the cell, and therefore on the functional. Nine in ten simple crystals' entropies lie within 6% of measured ones (76 tests; CRC Handbook; Robie and Hemingway, 1995). The DFT code gives the forces and Born charges. Our own scripts find the force constants and frequencies at the calculated wavevectors. phonopy interpolates between them, and the scripts sum over its modes."}, "notes": ["Harmonic phonons with PBEsol, by frozen waves at 4 distinct wavevectors, interpolated by phonopy from a superlattice that is at least 11 Å across. The crystal was first relaxed again in that method, from 16.76 to 16.36 Å³ per atom. The LO–TO splitting is from Born charges and ε∞ found by perturbation theory with PBEsol.", "Dispersion: every mode's frequency in cm⁻¹ along three lines from Γ, in the reciprocal axes of the conventional cell, up to the wave that doubles the primitive cell. A point with * is interpolated. At ζ = 0 the modes have the field of a long wave along that line."], "structure": {"origin_choice": 2, "cell": {"a": 5.615, "c": 12.761}, "sites": [["Ba", "4a", 0, 0.25, 0.125], ["Mo", "4b", 0, 0.25, 0.625], ["O", "16f", 0.1209, 0.0177, 0.7025]], "relaxed_in": "r²SCAN", "starting_structure": "a measured one from the Crystallography Open Database"}, "values": {"has_no_imaginary_phonon_by_PBEsol": true, "lowest_optical_phonon_at_Γ_(negative_if_imaginary)_by_PBEsol_in_cm⁻¹": 75, "highest_phonon_at_Γ_without_the_LO_shift_by_PBEsol_in_cm⁻¹": 892, "lowest_phonon_among_the_waves_that_double_the_cell_(negative_if_imaginary)_by_PBEsol_in_cm⁻¹": 48, "most_imaginary_phonon_(negative_or_0_if_there_is_none)_by_PBEsol_in_cm⁻¹": 0, "top_of_the_phonon_spectrum_by_PBEsol_in_cm⁻¹": 899, "mean_phonon_frequency_by_PBEsol_in_cm⁻¹": 337, "ratio_of_the_lowest_phonon_gap's_upper_edge_to_its_lower_(1_if_there_is_no_gap)_by_PBEsol": 1.34, "zero-point_energy_by_PBEsol_in_meV_per_atom": 62.6, "vibrational_entropy_at_298_K_by_PBEsol_in_J/(K·mol_of_atoms)": 25.6, "harmonic_heat_capacity_at_298_K_by_PBEsol_in_J/(K·mol_of_atoms)": 19.4}, "notes_on_the_results": {"notes": ["Structure in PBEsol: {\"group\": \"I4_1/a\", \"origin\": 2, \"cell\": {\"a\": 5.573, \"c\": 12.642}, \"sites\": [[\"Ba\", \"4a\", 0, 0.25, 0.125], [\"Mo\", \"4b\", 0, 0.25, 0.625], [\"O\", \"16f\", 0.1232, 0.0163, 0.7032]]} Neighbours: Ba has 8 O (4 at 2.72 and 4 at 2.75 Å) [BaO₈ triangular dodecahedron]. Mo has 4 O at 1.77 Å [MoO₄ tetrahedron]. O has 1 Mo at 1.77 Å and 2 Ba at 2.72 and 2.75 Å. The shortest Ba–Mo distance is 3.94 Å.", "Stability: no mode is imaginary at the wavevectors that were calculated, and the interpolation finds none between them, though it can miss a weak instability to a uniform strain.", "At Γ the optical modes are at 75, 79 (×2), 99 (×2), 109 (×2), 125, 131, 140 (×2), 148, 192 (×2), 198, 271, 308 (×2), 313, 316, 337, 350 (×2), 362, 367, 792 (×2), 794, 805 (×2), 832, 891 and 892 cm⁻¹. That is without the field of a longitudinal wave, with which the highest is 899 cm⁻¹. No mode elsewhere is higher.", "On the zone's boundary, where a wave doubles the cell, the lowest mode at each point is 48 cm⁻¹ at q = (0, 0, 1), 55 cm⁻¹ at q = (1/2, 0, 1/2) and 56 cm⁻¹ at q = (1/2, 1/2, 0). The softest has 44% of its kinetic energy on Ba, 29% on Mo and 27% on O, and moves the atoms mostly perpendicular to c. O moves furthest. Here q is in the reciprocal axes of the conventional cell.", "Branches, with each element's share of their kinetic energy: 18 from 0 to 202 cm⁻¹ (45% O, 33% Ba, 22% Mo); 10 from 271 to 377 cm⁻¹ (92% O); 8 from 786 to 899 cm⁻¹ (84% O, 16% Mo). The widest gap between them spans 409 cm⁻¹. The lowest gap runs from 202 to 271 cm⁻¹, and the frequency of its upper edge is 1.34 times that of its lower edge.", "The mean frequency is 337 cm⁻¹. By element it is 98 for Ba, 282 for Mo and 410 for O. At 298 K the root-mean-square displacement along one axis, averaged over all directions, is 0.098 Å for Ba, 0.093 Å for Mo and 0.124 Å for O.", "The zero-point energy is 62.6 meV per atom, and the vibrational free energy, with it, is 22 meV per atom at 298 K, −83 at 600 K and −279 at 1000 K. At 298 K the entropy is 25.6 and the heat capacity at constant volume 19.4 J/(K·mol of atoms), which is 78% of 3R. These leave out anharmonicity and thermal expansion.", "Along (ζ, 0, 0), ζ = 0: 0 (×3), 75, 79 (×2), 99, 109 (×2), 117, 125, 131, 140, 148, 177, 192 (×2), 198, 271, 308, 313, 316, 321, 337, 350 (×2), 362, 367, 792 (×2), 794, 805, 832, 891, 892, 899; ζ = 1/2*: 63, 65, 68, 70, 86, 93, 105, 108, 109, 113, 124, 134, 148, 158, 168, 172, 180, 196, 284, 302, 310, 319, 326, 330, 348, 350, 357, 362, 790, 795, 805, 812, 823, 889, 892, 892; ζ = 1: 48 (×2), 65 (×2), 92 (×2), 94 (×2), 113 (×2), 124 (×2), 151 (×2), 163 (×2), 176 (×2), 307 (×2), 312 (×2), 333 (×2), 355 (×2), 361 (×2), 786 (×2), 811 (×2), 862 (×2), 893 (×2).", "Along (ζ, ζ, 0), ζ = 0: as above; ζ = 1/4*: 36, 48, 71, 76, 83, 85, 101, 103, 109, 127, 128, 132, 147, 157, 161, 174, 186, 202, 272, 301, 305, 325, 329, 333, 340, 350, 351, 376, 792, 801, 809, 810, 820, 885, 891, 892; ζ = 1/2: 56 (×2), 70 (×2), 88 (×2), 97 (×2), 119 (×2), 127 (×2), 145 (×2), 171 (×2), 184 (×2), 286 (×2), 312 (×2), 341 (×2), 342 (×2), 366 (×2), 800 (×2), 815 (×2), 844 (×2), 892 (×2).", "Along (0, 0, ζ), ζ = 0: 0 (×3), 75, 79 (×2), 99 (×2), 109 (×2), 131, 140 (×2), 148, 157, 192 (×2), 198, 289, 308 (×2), 313, 316, 337, 350 (×2), 367, 372, 792 (×2), 805 (×2), 832, 886, 891, 892; ζ = 1/2*: 31 (×2), 51, 72 (×2), 90, 98 (×2), 108 (×2), 125, 143, 146 (×2), 154, 185 (×2), 186, 297, 307 (×2), 320, 321, 333, 352 (×2), 365, 367, 788 (×2), 809 (×2), 842, 878, 891, 894; ζ = 1: 48 (×2), 65 (×2), 92 (×2), 94 (×2), 113 (×2), 124 (×2), 151 (×2), 163 (×2), 176 (×2), 307 (×2), 312 (×2), 333 (×2), 355 (×2), 361 (×2), 786 (×2), 811 (×2), 862 (×2), 893 (×2)."]}, "run_times": {"this_calculation": ["PBEsol single point, 45 runs: from 3 s (12 atoms, 4×4×4 k-mesh) to 55 s (24 atoms, 32 k-points) on 4 vCPUs (Intel Xeon), summing to 23 min.", "PBEsol relaxation (12 atoms, 4×4×4 k-mesh, 5 steps): 45 s on 4 vCPUs (Intel Xeon).", "PBEsol single point with band energies, 2 runs (12 atoms, 4×4×4 k-mesh): 9 s (bands at 3 k-points) and 22 s (bands at 44 k-points) on 4 vCPUs (Intel Xeon).", "PBEsol DFPT permittivity and Born charges with their ground state (12 atoms, 4×4×4 k-mesh): 63 s on 16 vCPUs (Intel Xeon).", "phonopy, phonon spectrum and thermal properties from given force constants (12 atoms): 13 s on 4 vCPUs (Intel Xeon).", "phonopy, phonon dispersion from given force constants (12 atoms): 1 s on 4 vCPUs (Intel Xeon).", "Together these used 1.9 vCPU-hours."]}}